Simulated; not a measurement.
{"formula": "Tb5NiPb3", "space_group": "P6_3/mcm", "property": "optical response and colour of a metal", "method": {"name": "r²SCAN", "program": "our DFT code", "known_error": "In our tests on 21 metals, its reflectance near 633 nm missed the measured one by 4 percentage points in the median, but by 19 to 28 in copper, TiN and AuAl₂, and in an earlier test by 38 in VN."}, "notes": ["The spectrum is that of independent particles, without local fields or spin–orbit coupling. The free electrons' damping isn't calculated, but taken as 0.1 eV. The transitions between bands are smeared by 0.1 eV, and their lifetimes, which would smooth peaks and dips, are left out.", "A reflectance is a flat surface's at normal incidence, and the colour is that of its mirror reflection in daylight. They and ε are means over polarisations. The film is free-standing and has that mean ε, and the sunlight is AM1.5G. The sphere is far smaller than the wavelength, and a value for a range is a mean over photon energy. The dip is the lowest clear local minimum from 390 to 750 nm, and its place is only rough.", "The 4f electrons of Tb are held in the core, so every transition from or to them is missing.", "The lowest plasmon is taken as the first energy at which ε₁ rises through zero with an ε₂ under 2, or under 5 if that zero is sharp. The strongest peak of energy loss can lie far higher. Over 8 eV ε₁ often grazes zero, so the plasmon can be many eV wide, and another zero could have counted. Its energy hasn't been tested against measurement.", "The remaining notes are on the crystal's structure and ground state.", "Tb is calculated as trivalent, with its 4f electrons held in the core, so their moment and levels are left out. Its PAW file is pslibrary's, regenerated with an added f projector that was set by agreement with VASP.", "The ground state's values with spin–orbit coupling are our DFT code's without it, plus the changes that VASP finds in r²SCAN, since our DFT code can't add it with our PAW files that hold 4f electrons in the core."], "structure": {"cell": {"a": 9.138, "c": 6.748}, "sites": [["Tb", "4d", "1/3", "2/3", 0], ["Tb", "6g", 0.2372, 0, 0.25], ["Ni", "2b", 0, 0, 0], ["Pb", "6g", 0.6, 0, 0.25]], "relaxed_in": "r²SCAN", "starting_structure": "a calculated one from the Materials Project"}, "values": {"unscreened_plasma_energy_of_free_electrons_eV": 2.13, "least_unscreened_plasma_energy_over_polarisations_eV": 1.64, "polarisation_of_plasmon_and_onset": "along c", "lowest_plasmon_eV": 13.42, "interband_onset_eV": null, "reflectance_percent": {"450 nm": 51, "550 nm": 44, "633 nm": 47, "650 nm": 48}, "permittivity_at_633_nm": {"ε1": 2.6, "ε2": 16}, "dip_in_reflectance": {"wavelength_nm": 570, "reflectance_percent": 43}, "interband_ε2": {"0.5 eV": 52, "0.75 eV": 37, "1 eV": 23, "1.25 eV": 18, "1.5 eV": 19, "2 eV": 15, "3 eV": 11, "5 eV": 10}, "colour_CIELAB": {"L*": 73, "a*": 2, "b*": -6, "C*": 6}, "sunlight_absorbed_by_an_opaque_piece_percent": 49, "daylight_through_a_10_nm_film_percent": 29, "width_of_hyperbolic_range_eV": 0.0, "absorption_of_a_small_sphere_in_water_um2_per_um3": {"400 to 700 nm": 16, "700 to 1350 nm": 6.4}, "mean_interband_ε2_from_800_to_2500_nm": 28}, "ground_state": {"method": "r²SCAN", "program": "our DFT code", "energy_above_hull_meV_per_atom": 18, "magnetic_order_without_4f_moments": "none"}, "notes_on_the_results": {"notes": ["The free electrons' plasma energy is 2.13 eV (1.6 across c and 2.9 along c). The plasmon is given for light polarised along c, where the crystal conducts best. That polarisation's ε₁ first rises through zero at 0.85 eV, but with an ε₂ of 22 that is too damped to count as a plasmon. The lowest zero that is sharp, or has little loss, is the plasmon at 13.42 eV.", "Up to 8 eV, the mean ε₂ of the transitions between bands has a local peak of 17 at 2.5 eV. For light polarised along c, the ε₂ of the transitions between bands is already over 1 at 0.3 eV, the lowest energy that is looked at, so no onset is given. A clear window, in which it stays under 1 just above the plasmon, is looked for only where the plasmon lies under 5 eV.", "At 633 nm, by axis, ε is 4.2 + 16i across c and −0.61 + 14i along c. Depending on the polarisation, it reflects 47% across c and 49% along c, a contrast of 2 points.", "The absorption of a small sphere of it in water has no strong, clear peak between 0.5 and 5 eV, but rises to 52 μm² per μm³ by 5 eV. The sphere's plasmon needs ε₁ near −3.5 and a small ε₂.", "From 2.49 eV to 3.21 eV, ε₁ is negative for one polarisation and positive for another, and that is the widest of several such stretches. But to count as hyperbolic it has to be larger in size than ε₂ in both, and no such range is 0.05 eV wide. Within that stretch it comes nearest at 2.62 eV, where ε is 2.9 + 17i across c and −2.8 + 18i along c."]}, "run_times": {"this_property": ["Our DFT code, r²SCAN single point with independent-particle optics (18 atoms, 175 k-points, 310 bands, k·p interpolation between the k-points): 3.5 min on 4 vCPUs (AMD EPYC)."]}}